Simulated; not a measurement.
{"formula": "Na3LaTb2S6", "space_group": "C2/m", "property": "orbital make-up of the electronic states", "method": {"name": "r²SCAN, with Löwdin's projections of the states", "program": "our DFT code", "known_error": "In our tests on 61 crystals, our DFT code and VASP agreed within 0.05 eV on a centre and 1 point on a share nine times in ten, but another choice of orbitals often changes a share by 10 to 60% of itself, and typically moves a centre by 0.1 eV, or by 0.3 for an early metal's d and 0.7 for a metal's p."}, "notes": ["Our DFT code projects the states on free atoms' orbitals, made orthogonal by Löwdin's method, and our own script averages over energy, so counts and shares are approximate.", "A shell's centre is the mean energy of the middle 80% of its filled states, over all its element's atoms, and its marks are the means around their 10% and 90% points. Its count includes its share of the bonds, so a formally empty shell has one too.", "The shares of the highest filled and the lowest empty state are means over any states that are degenerate with them. Those within 0.3 eV can differ, since a flatter band nearby can outweigh that state.", "The rest of the states lies in shells that aren't named, such as most elements' outer s, or in no orbital, as between the atoms. Most metals' empty p shells aren't projected on, so their neighbours' counts and shares take in part of that weight.", "The d shells of La and Tb are wide enough to take in part of the neighbours' states, so their weight in the filled states can be too high.", "The f shell of La is empty in the free atom, so its count is mixed in from other states, and its weight in the filled states depends much on the projection.", "The remaining notes are on the crystal's structure and ground state.", "Tb is calculated as trivalent, with its 4f electrons held in the core, so their moment and levels are left out. Its PAW file is pslibrary's, regenerated with an added f projector that was set by agreement with VASP.", "The gap in r²SCAN is usually too narrow, but the 4f levels that are left out, above all Pr's and Tb's, can really lie inside a wide gap, and make the real one narrower still."], "structure": {"cell": {"a": 7.049, "b": 12.21, "c": 7.028, "beta": 109.57}, "sites": [["Na", "2a", 0, 0, 0], ["Na", "4g", 0, 0.3333, 0], ["La", "2d", 0, 0.5, 0.5], ["Tb", "4h", 0, 0.1667, 0.5], ["S", "4i", 0.2326, 0, 0.7326], ["S", "8j", 0.2496, 0.3275, 0.7308]], "relaxed_in": "r²SCAN", "starting_structure": "a calculated one from the Alexandria database"}, "values": {"filled_shells": {"La 5d": {"electrons_per_atom": 1.8, "centre_eV": null, "lower_mark_eV": null, "upper_mark_eV": -0.9}, "La 4f": {"electrons_per_atom": 0.2, "centre_eV": -0.81, "lower_mark_eV": -4.0, "upper_mark_eV": -0.2}, "Tb 5d": {"electrons_per_atom": 1.8, "centre_eV": null, "lower_mark_eV": null, "upper_mark_eV": -0.9}, "S 3p": {"electrons_per_atom": 4.9, "centre_eV": -1.31, "lower_mark_eV": -2.4, "upper_mark_eV": -0.4}}, "shares_within_0.3_eV_of_the_valence_band_top_percent": {"S 3p": 94, "La 4f": 2, "Tb 5d": 1, "La 5d": 1, "the rest": 2}, "shares_within_0.3_eV_of_the_conduction_band_bottom_percent": {"Tb 5d": 49, "La 5d": 29, "S 3p": 10, "La 4f": 1, "the rest": 11}, "shares_of_the_highest_filled_state_percent": {"S 3p": 96, "La 4f": 2, "the rest": 1}, "shares_of_the_lowest_empty_state_percent": {"Tb 5d": 51, "La 5d": 29, "S 3p": 8, "the rest": 11}}, "ground_state": {"method": "r²SCAN", "program": "our DFT code", "energy_above_hull_meV_per_atom": 6, "magnetic_order_without_4f_moments": "none"}, "notes_on_the_results": {"notes": ["Part of La 5d lies far down, among the s bands, which pull its lower mark down to −11.1 eV, and can pull its centre too, which comes out at −2.75 eV, so neither is given as a value.", "Part of Tb 5d lies far down, among the s bands, which pull its lower mark down to −11.0 eV, and can pull its centre too, which comes out at −2.72 eV, so neither is given as a value.", "Energies are from the valence-band top, and states are counted down to −12 eV, or −17 for La 5d, Tb 5d and S 3p. A shell may have gaps between its marks, so its centre is a mean and needn't be a level. Weight in a distant band can pull a mark far out, and the centre too."]}, "run_times": {"this_property": ["Our DFT code, r²SCAN single point with density of states (12 atoms, 100 k-points, 900-point k-mesh for the density of states): 18 s on 16 vCPUs (AMD EPYC)."]}}